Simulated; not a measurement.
{"step": "Si(CH3)3(N(C(CH3)(NCH3))(CH3))* → Si(CH3)2(N(C(CH3)(NCH3))(CH3))* + CH3*", "face": "Co(0001)", "about": "Part of a network of reactions for the thermal atomic layer deposition of Co on itself. The slab was cut from the crystal at rev-vdW-DF2's lattice (a = 2.478, c = 4.003 Å), and is 6.0 Å thick, with its lowest 50% of atoms held. It's a magnet in rev-vdW-DF2, with up to 1.7 μB on an atom, and the learned potentials that proposed its structures take no spin. In rev-vdW-DF2's tests of this slab with Cl, CO and an adatom, a finer k-mesh than the energies' moved an energy of adsorption by up to 0.02 eV (1.2%), a wider cell (where the site was the same) by 0.01 eV (0.7%), and more held layers by 0.02 eV (0.9%), where the percentages are of those energies' mean size. r²SCAN+rVV10 makes the clean slab a stronger magnet than rev-vdW-DF2 does (1.80 μB an atom against 1.67), and can stand apart on it: counted from CH₄ and H₂, it puts a C atom 0.67 eV higher, against at most 0.13 on the pure metals without spin.", "method": "Plane-wave PAW DFT in our DFT code. rev-vdW-DF2 made the structures and vibrations, from starts that learned potentials proposed, and r²SCAN+rVV10, optB88-vdW and RPBE are single points on those structures. optB88-vdW is close kin to rev-vdW-DF2, so their agreement shows little, and RPBE has no dispersion, so it binds large fragments too weakly. A star marks what is adsorbed. Each fragment is alone in its cell on a clean face, where a film that grows is crowded and rough. Energies are electronic, with no zero-point energy unless they say so. The slab is Co100, with its lowest 50 atoms held, in a cell of 1.33 nm² by 25 Å, with a dipole correction. Its k-mesh is 2×2 shifted for structures and 2×2 shifted for energies, which are extrapolated from a Gaussian smearing of 0.2 eV. Each energy had a search for lower electronic states. rev-vdW-DF2's also tested for a magnet, and the other methods have spin only where it found one. Wavenumbers are with the slab held still, so by the reduced mass the stretch of a bond to one of its atoms is too low, by up to about half where that atom is much the lighter. Reactants and products are each at their lowest found, and apart, from runs that aren't among those timed here. For a metal complex that any cycle doses, a whole silane, H2, O2, O3 and N2O, that is only among the forms in which it lands from the gas. Free molecules and solids were relaxed in rev-vdW-DF2 too, in cells and meshes of their own, and each method has one cutoff for them and the slab. Atoms count as bonded within 1.22 times the sum of their covalent radii plus 0.1 Å, and hollows of different stacking aren't told apart.", "search": "The learned potential PET-MAD began 18 scans and 40 guesses with the bonds half made, and refined the lowest, which it also tried at 24 other places. Another learned potential climbed from 32 copies of the lowest tops. DFT tried 2 of the lowest paths, and a lower one may exist. Moves between sites and conformers are taken to be faster than the step. One calculator jumped between all these structures, which is the likely cause of any warning on its trajectory's energy.", "known_errors": ["Against 15 barriers of small molecules on Ru, Rh, Ir and NiAl, derived from measurements (three are those of functionals that match molecular beams, one of them RPBE), the mean absolute error was 0.41 eV (46% of the mean size) in rev-vdW-DF2, 0.50 (55%) in r²SCAN+rVV10, 0.35 (39%) in optB88-vdW and 0.16 (18%) in RPBE. On average rev-vdW-DF2 put the 7 from the gas 0.56 eV (77%) too low, the 5 splittings on the surface 0.29 eV (31%) too low and the 3 recombinations 0.28 eV (22%) too high. In rev-vdW-DF2, 29 differences between them of over 0.2 eV (0.87 on average) were 58% off, and 86% had the right sign. So rev-vdW-DF2 missed our pass mark (0.2 eV and 25%, with differences under 50% off and 85% right in sign). RPBE met it. Trends between faces are barely tested. No measured case had a halogen, a precursor or a large ligand, or was on Mo or a silicide.", "A random 162 steps were searched again on PET-MAD alone, about three times as hard and from another seed. In rev-vdW-DF2 its top was over 0.1 eV lower (about 14% of a typical barrier) in 24, and that much higher in 11. Only 10 of the lower ones were converged saddles that lead to the products, and those were at most 0.5 eV lower.", "As a test of the program alone, VASP made r²SCAN+rVV10 single points on the same structures for 1099 steps of smaller fragments without spin. Its barriers differed from our DFT code's by a mean 0.004 eV (0.6% of their mean size), and by at most 0.03."], "outcome": "The top is a saddle that was converged on DFT's forces, with a negative curvature along its mode. DFT relaxations from its two sides gave the structures before and after it. Those could stop at 0.05 eV/Å, so either may be a shelf and no true minimum.", "top_above_the_reactants_eV": {"rev-vdW-DF2": 0.78, "r²SCAN+rVV10": 0.79, "optB88-vdW": 0.89, "RPBE": 1.17, "range": "0.39 eV, 43% of their mean size (0.11 eV without RPBE)"}, "top_above_the_free_molecule_eV": {"rev-vdW-DF2": -0.61, "r²SCAN+rVV10": -0.88, "optB88-vdW": -0.54, "RPBE": 2.28, "range": "3.16 eV, 293% of their mean size (0.34 eV without RPBE)", "signs": "differ, but only by RPBE's"}, "reaction_energy_eV": {"rev-vdW-DF2": -0.78, "r²SCAN+rVV10": -0.79, "optB88-vdW": -0.66, "RPBE": -0.7, "range": "0.13 eV, 18% of their mean size (0.13 eV without RPBE)", "signs": "agree"}, "rates": {"about": "By transition-state theory, at kT/h over the highest in free energy of the top and the two sides, with no tunnelling, diffusion or count of equivalent paths. Where two fragments meet, a constant is per site, and is to be multiplied by both coverages. The adsorbate's atoms vibrate harmonically on a rigid slab, with imaginary modes and those under 50 cm⁻¹ raised to that, which understates the entropy of what is loosely bound.", "°C": [200, 300, 400], "forward": {"rev-vdW-DF2_zero_point_change_to_the_top_eV": -0.03, "rev-vdW-DF2_prefactor_over_the_top_at_300_°C_per_s": "6.8e+11", "log10_rate_constant_per_s": {"rev-vdW-DF2": [3.9, 5.3, 6.2], "r²SCAN+rVV10": [3.8, 5.2, 6.2], "optB88-vdW": [2.6, 4.3, 5.4], "RPBE": [-0.3, 1.8, 3.3], "range": [4.2, 3.5, 2.9], "range_without_RPBE": [1.3, 1.0, 0.8]}}, "backward": {"rev-vdW-DF2_zero_point_change_to_the_top_eV": 0.02, "rev-vdW-DF2_prefactor_over_the_top_at_300_°C_per_s": "5.9e+11", "log10_rate_constant_per_s": {"rev-vdW-DF2": [-5.1, -2.2, -0.1], "r²SCAN+rVV10": [-5.2, -2.3, -0.2], "optB88-vdW": [-5.0, -2.1, -0.1], "RPBE": [-8.4, -4.9, -2.5], "range": [3.4, 2.8, 2.4], "range_without_RPBE": [0.2, 0.2, 0.1]}}, "from_the_gas": {"about": "Of an ideal gas that is trapped at every collision, and then either leaves or takes this step, on 15 sites a nm².", "collisions_per_site_and_s_at_10_Pa": [6400.0, 5800.0, 5400.0], "log10_chance_per_collision": {"rev-vdW-DF2": [-2.8, -4.0, -4.7], "r²SCAN+rVV10": [-0.3, -1.6, -2.7], "optB88-vdW": [-3.6, -4.6, -5.2], "RPBE": [-33.7, -29.4, -26.4], "range": [33.4, 27.8, 23.7], "range_without_RPBE": [3.3, 3.0, 2.5]}}}, "in_rev-vdW-DF2": {"apart": {"Si(CH3)3(N(C(CH3)(NCH3))(CH3))*": "N to 2 Co; C to 1 Co; N to 1 Co", "CH3*": "C to 3 Co", "Si(CH3)2(N(C(CH3)(NCH3))(CH3))*": "N to 1 Co (×2); Si to 3 Co"}, "along_the_path": {"before": {"eV_against_the_top_on_the_structures_mesh": -0.76, "parting_Si16–C21_Å": 1.87, "bonded": "N to 2 Co; C to 1 Co; N to 1 Co"}, "top": {"eV_against_the_top_on_the_structures_mesh": 0.0, "parting_Si16–C21_Å": 2.01, "bonded": "N to 2 Co; C to 1 Co (×2); N to 1 Co; Si to 1 Co"}, "after": {"eV_against_the_top_on_the_structures_mesh": -0.74, "parting_Si16–C21_Å": 2.75, "bonded": "N to 2 Co; C to 1 Co; N to 1 Co; Si to 2 Co; C to 2 Co; H to 1 Co"}}, "at_the_top": {"bonds_to_the_slab_Å": {"N5–Co(s)": [1.99, 2.1], "C6–Co(s)": [2.07], "N11–Co(s)": [2.03], "Si16–Co(s)": [2.57], "C21–Co(s)": [2.35]}, "own_bonds_Å": {"C1–N5": 1.48, "N5–C6": 1.39, "C6–C7": 1.51, "C6–N11": 1.44, "N11–C12": 1.48, "N11–Si16": 1.91, "Si16–C17": 1.9, "Si16–C21": 2.01, "Si16–C25": 1.91}, "bader_charge_e": -0.41, "bader_charges_e": {"C1": 0.28, "N5": -1.07, "C6": 0.61, "C7": 0.02, "N11": -1.28, "C12": 0.29, "Si16": 2.51, "C17": -0.71, "C21": -0.65, "C25": -0.65}, "work_function_eV": {"clean": 5.22, "with_it": 3.9}, "d_band_centre_of_the_bonded_atoms_when_clean_eV": -1.39, "moment_of_the_cell_μB": {"clean": 165.6, "with_it": 164.08}, "largest_move_of_a_slab_atom_Å": 0.2, "wavenumbers_cm-1": "140i 71 81 96 107 113 156 170 189 198 206 224 230 246 255 264 266 278 288 323 336 358 379 425 439 458 488 540 552 588 616 660 687 731 744 782 800 811 893 988 994 1054 1065 1074 1088 1117 1143 1194 1235 1253 1285 1331 1350 1377 1385 1388 1393 1396 1406 1410 1413 1421 1426 1432 1440 1449 2642 2838 2872 2889 2904 2904 2933 2944 2959 2962 3004 3005 3007 3009 3011 3016 3032 3047", "structure_Å": "C1 0.00 0.00 2.59; H2 -1.02 -0.38 2.49; H3 0.70 -0.81 2.29; H4 0.19 0.24 3.65; N5 0.12 1.21 1.74; C6 1.08 2.14 2.10; C7 2.15 1.77 3.11; H8 3.04 2.40 3.00; H9 2.47 0.73 2.94; H10 1.78 1.87 4.15; N11 0.61 3.51 2.08; C12 1.54 4.47 2.71; H13 2.56 4.33 2.32; H14 1.55 4.36 3.81; H15 1.24 5.50 2.46; Si16 -1.21 3.79 2.56; C17 -1.21 5.60 3.11; H18 -0.78 6.31 2.38; H19 -2.25 5.93 3.28; H20 -0.66 5.73 4.06; C21 -3.17 3.43 2.33; H22 -3.36 3.90 3.32; H23 -3.89 4.03 1.71; H24 -3.46 2.37 2.40; C25 -1.18 2.76 4.17; H26 -1.85 3.24 4.91; H27 -1.55 1.73 4.04; H28 -0.18 2.72 4.62; Co(s) -0.99 1.47 0.11; Co(s) 1.50 1.50 0.19; Co(s) 0.30 3.72 0.08; Co(s) -2.22 3.65 0.20"}}, "notes": ["Si(CH3)3(N(C(CH3)(NCH3))(CH3))* is taken as it lands from the gas, with no full bond from its Si to the slab. A form with one may be much lower, and may be the one in which it lands on another face.", "Whatever has over nine atoms other than H is in a wider cell than the rest. Each energy is taken against its own cell's clean slab.", "In RPBE the reactant lies above the free molecule at this structure, so that method's rates here mean little."], "run_times": ["a search for a fragment's poses with the learned potential PET-MAD (128 atoms): 1,685 s on 16 vCPUs (AMD EPYC).", "a search for a step's saddles with the learned potential PET-MAD (128 atoms): 4,082 s on 16 vCPUs (AMD EPYC).", "rev-vdW-DF2 search for a saddle and its ends in our DFT code, with the learned potential PET-MAD choosing the steps, 2 runs (128 atoms): 2,452 to 6,683 s each on 16 vCPUs (Intel Xeon).", "rev-vdW-DF2 relaxation of a slab in our DFT code (100 atoms): 225 s on 16 vCPUs (AMD EPYC).", "rev-vdW-DF2 single point on a slab in our DFT code, with a search for lower electronic states, 3 runs (100 to 128 atoms): 370 to 685 s each on 16 vCPUs (AMD EPYC, Intel Xeon).", "r²SCAN+rVV10 single point on a slab in our DFT code, with a search for lower electronic states, 2 runs (100 to 128 atoms): 830 to 836 s each on 16 vCPUs (AMD EPYC, Intel Xeon).", "optB88-vdW single point on a slab in our DFT code, with a search for lower electronic states, 2 runs (100 to 128 atoms): 289 to 514 s each on 16 vCPUs (AMD EPYC, Intel Xeon).", "RPBE single point on a slab in our DFT code, with a search for lower electronic states, 2 runs (100 to 128 atoms): 297 to 429 s each on 16 vCPUs (AMD EPYC).", "searches for saddles and their ends with a learned potential, and not DFT (128 atoms): 30 s on one shared H100.", "rev-vdW-DF2 force constants of an adsorbate by finite differences in our DFT code, 5 runs (128 atoms): 2,097 to 3,832 s each on 16 vCPUs (AMD EPYC, Intel Xeon)."]}